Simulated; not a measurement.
{"formula": "La2Zn2SbAsO2", "space_group": "P4mm", "property": "surface energy and band edges", "of": {"face": "(1 0 0)", "terminations": ["LaZnSbO, with LaZnAsO at 2.08 Å beneath it as cut", "LaZnAsO, with LaZnSbO at 2.08 Å beneath it as cut"]}, "method": {"name": "r²SCAN on a slab, with HSE06 for the band edges that are marked so", "program": "dft", "known_error": "In our tests on ten faces, ionisation energies were on average 0.4 eV off in HSE06 and 0.8 in r²SCAN, and up to 1.1 and 1.7 too low (MgO), and seven faces' affinities 0.3 and 0.4 eV off on average, and up to 0.9 and 1.2; the surface energy is untested."}, "notes": ["The band edges are the crystal's own, and leave out the face's states in the gap, which either side may hold.", "The slab's two sides differ, so its energy and stress are their means, and any pair of numbers is in the order of the terminations.", "The slab is bare and stoichiometric. A learned potential (PET-OMat) chose its cut and starting positions, from which r²SCAN relaxed it, with its middle held. A reconstruction may have been missed.", "The remaining notes are on the crystal's structure and ground state.", "The ground state's two gaps alone don't show whether spin–orbit coupling has inverted the bands.", "With spin–orbit coupling a gap in r²SCAN is usually too narrow, unless the bands are inverted, so it needn't be nearer the real one than the gap without."], "caution": "Some of these results are doubtful; see the notes after them.", "values": {"mean_surface_energy_J_per_m2": 0.81, "ionisation_energy_eV": [3.71, 3.21], "electron_affinity_eV": [3.26, 2.75], "ionisation_energy_hse06_eV": [3.88, 3.34], "electron_affinity_hse06_eV": [3.02, 2.49], "filled_surface_states_above_valence_top_eV": 0.17, "mean_tensile_surface_stress_averaged_over_directions_N_per_m": 0.2, "outer_atoms_move_out_from_slab_middle_A": [{"La": -0.26, "Zn": -0.39, "Sb": 0.33, "O": -0.12}, {"La": -0.17, "Zn": -0.18, "As": -0.03, "O": -0.14}]}, "structure": {"cell": {"a": 4.158, "c": 9.367}, "sites": [["La", "1a", 0, 0, 0], ["La", "1b", 0.5, 0.5, 0.2537], ["Zn", "2c", 0.5, 0, 0.6485], ["Sb", "1a", 0, 0, 0.4647], ["As", "1b", 0.5, 0.5, 0.8113], ["O", "2c", 0.5, 0, 0.1279]], "relaxed_in": "r²SCAN", "starting_structure": "a calculated one from the Open Quantum Materials Database", "slab": {"atoms": 40, "thickness_A": 20.8, "surface_cell": {"a": 4.16, "b": 9.37, "gamma": 90.0}}}, "ground_state": {"method": "r²SCAN", "program": "dft", "energy_above_hull_meV_per_atom": 7, "magnetic_order": "none"}, "notes_on_the_results": {"notes": ["The cut breaks 5.1 La–As (3.43 Å), 5.1 La–O (2.39 to 2.40 Å), 5.1 La–Sb (3.54 Å), 2.6 Zn–As (2.58 Å) and 2.6 Zn–Sb (2.70 Å) bonds per nm², besides 5.1 La–La (3.78 Å) and 5.1 Zn–Zn (2.94 Å) contacts, for the two new faces together.", "The values leave out spin–orbit coupling, which takes the crystal's gap from 0.46 to 0.29 eV, and can move both band edges. If it inverts the bands, the real face may have states that cross the gap.", "The remaining notes are on the crystal's structure and ground state.", "In r²SCAN, a gap as narrow as this crystal's is often half the real one, or less."]}, "run_times": {"this_property": ["The learned potential PET-OMat, first guess at the structure, which DFT may not use (8 atoms): 9 s on 4 vCPUs (AMD EPYC).", "The learned potential PET-OMat, screening and relaxations of candidate slabs, 3 runs (at most 128 atoms): from 32 s (1 face) to 4.8 min (13 faces) on 16 vCPUs (AMD EPYC), summing to 6.0 min.", "r²SCAN single point, 13 runs: from 23 s (24 atoms, 169 k-points, cell with vacuum) to 1.8 min (48 atoms, 100 k-points, cell with vacuum) on 16 vCPUs, summing to 12 min.", "r²SCAN single point, 10 runs: from 11 s (8 atoms, 196 k-points) to 2.1 min (24 atoms, 49 k-points, cell with vacuum) on 4 vCPUs (Intel Xeon), summing to 8.0 min.", "r²SCAN relaxation in a fixed cell, 7 runs (cell with vacuum): from 40 s (32 atoms, 49 k-points, 4 steps) to 2.0 min (48 atoms, 12 k-points, 7 steps) on 16 vCPUs (Intel Xeon), summing to 8.3 min.", "r²SCAN single point with band energies, 2 runs (21 k-points, bands at 21 k-points, cell with vacuum): 85 s (40 atoms) and 2.9 min (48 atoms) on 16 vCPUs (Intel Xeon).", "r²SCAN single point with band energies (8 atoms, 147 k-points, bands at 1 k-point): 15 s on 4 vCPUs (Intel Xeon).", "HSE06 single point, 4 runs: from 13 s (8 atoms, 147 k-points) to 3.0 min (32 atoms, 16 k-points, cell with vacuum) on 16 vCPUs (Intel Xeon), summing to 6.6 min.", "Together these used 11 vCPU-hours.", "These runs were for 4 cuts of its faces together."]}}